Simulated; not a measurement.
{"title": "Co-reactant's ligand exchange, on α-cristobalite SiO₂(101) with 4.9 single silanols per nm²: first SiMe₂(NMe₂)₂ binds at O–H and loses NMe₂ as HNMe₂; and in this step H₂O replaces the grafted group's NMe₂ with OH, releasing HNMe₂, helped by one H₂O from the gas, which passes the proton on", "sort": "co-reactant's ligand exchange", "process": "Steps of this sort occur in a co-reactant's half-cycle of atomic layer deposition. These molecules and this surface are one of many combinations that were calculated for comparison, and need not be a working process.", "equation": "O–SiMe₂(NMe₂)* + H₂O + H₂O → O–SiMe₂(OH)* + HNMe₂ + H₂O", "notation": "A star marks what is bound to the surface. The atoms before a grafted atom count the surface's hydrogens that its ligands have taken, and it may be bonded to more. Me is methyl and NMe₂ is dimethylamido. Energies from the gas include the helping molecule's own adsorption.", "surface": "α-cristobalite SiO₂(101) with 4.9 single silanols per nm², carrying the product of O–H* + SiMe₂(NMe₂)₂ → O–SiMe₂(NMe₂)* + HNMe₂. Its Si atom is bonded to one O of the face's own", "molecules": ["SiMe₂(NMe₂)₂, bis(dimethylamino)dimethylsilane", "H₂O, water", "HNMe₂, dimethylamine"], "series": [{"series": "on α-cristobalite SiO₂(101) with 4.9 single silanols per nm²: first SiMe₂L₂ binds at O–H and loses L as HL; and in this step H₂O replaces the grafted group's L with OH, releasing HL, helped by one H₂O from the gas, which passes the proton on", "what_changes": "the ligand L", "here": "NMe₂"}, {"series": "on α-cristobalite SiO₂(101) with 4.9 single silanols per nm²: first a precursor of Si binds at O–H and loses NMe₂ as HNMe₂; and in this step H₂O replaces the grafted group's NMe₂ with OH, releasing HNMe₂, helped by one H₂O from the gas, which passes the proton on", "what_changes": "the rest of the precursor", "here": "SiMe₂(NMe₂)₂"}, {"series": "on α-cristobalite SiO₂(101) with 4.9 single silanols per nm²: first SiMe₂(NMe₂)₂ binds at O–H and loses NMe₂ as HNMe₂; and in this step H₂O replaces the grafted group's NMe₂ with OH, releasing HNMe₂, with or without a helper, whose own adsorption counts in energies from the gas", "what_changes": "the helping molecule", "here": "one H₂O from the gas, which passes the proton on"}], "method": {"slab": "The slab was cut from the bulk crystal, with two sheets of tetrahedra. Its lowest layers are held at the bulk's places, and their cut bonds are capped with H. Its top was annealed with the learned potential PET-MAD-S 1.6, and r²SCAN+rVV10 then chose among several forms. The cell has r²SCAN+rVV10's own lattice constants. For this record DFT relaxed all but the 40 held atoms of the slab's 129 (Si₃₃C₄H₂₇NO₆₄), in a periodic cell of 12.86 by 12.86 Å at 99° (1.63 nm²) that is 27.5 Å high.", "dft": "Plane-wave PAW DFT in our DFT code, with a cutoff of 540 eV (around which the plane waves fade out), the Γ point alone, Gaussian smearing of 0.01 eV and a dipole correction. Each gas is one molecule in a box, at the same cutoff. Structures were converged on r²SCAN+rVV10's own forces, to 0.03 eV/Å unless a doubt says otherwise, by our optimiser, in which a learned potential only chooses the next point. Each energy is then a single point with a search for lower electronic states, magnetic ones included. The values in HSE06-D3(BJ), rev-vdW-DF2, RPBE and ωB97M-V are such single points on r²SCAN+rVV10's structures, and not those methods' own minima or saddles. RPBE has no dispersion term, so can put a state that dispersion binds, as it does a large adsorbed molecule, far too high.", "search": "Paths were searched with the potential PET-MAD (PET-MAD-S 1.6, learned from r²SCAN without spin), with D3(BJ) added. From 1 choice of reacting atoms it relaxed 260 poses with the bonds half made, tried to climb from 33 of them to saddles, and drove the bonds from 20 other starts, and found 53 paths, repeats included. A second learned potential made 152 further searches for saddles and relaxed 200 poses of the adsorbed gas. The path that is given began as the second potential's proposal. 5 of the lowest paths were then tried in DFT. The record gives one that runs downhill from the gas if there is one, and otherwise the lowest, preferring those without side reactions. Each saddle has a negative curvature in DFT, and was followed down on both sides. A lower path, or another reaction altogether, may exist. Any barrier between the gas and the path's start wasn't searched for in DFT.", "clusters": "A value “on a cluster” is the slab's in ωB97M-V, plus the named method's less ωB97M-V's on C4H17NO3Si, which is cut from each structure around the reacting atoms, with H on its 1 cut bonds. A gas is its own cluster. Those runs are our DFT code's, all-electron and scalar-relativistic, with the functionals in x2c-TZVPPall with added diffuse functions, and with no counterpoise correction. CCSD(T) is on restricted Hartree–Fock orbitals, with a frozen core and frozen natural orbitals, in x2c-TZVPPall, and MP2 adds the step to x2c-QZVPPall with diffuse functions, without extrapolating. Whatever the cluster leaves out, such as most of a molecule's binding by dispersion, stays the hybrid's. As a test of the cut, the change from r²SCAN+rVV10 to ωB97M-V in the reaction energy differs by 0.02 eV between cluster and slab, or 7% of that value.", "zero_point_terms": "They are harmonic, from the vibrations of 13 atoms at and around the reacting bonds, with all the others held. Each is for r²SCAN+rVV10's own states, and needn't suit a method whose value is between others. None is given for a value whose free molecule isn't wholly among those atoms.", "warnings": "The optimiser's points go through the program's interface for dynamics, which can warn of a trajectory's energy whenever the search jumps to an unrelated structure. A real change of electronic state at a given structure shows against its single point, and is then listed as a doubt."}, "known_errors": ["This sort of step missed our check against measurements. Against 4 measured apparent activation energies, of silanes with silica's OH and of water with Al–CH₃, with zero-point terms added, r²SCAN+rVV10 was off by 0.27 eV on average (31% of their mean size), and too low in 2. On the same structures the error was 0.26 eV (30%) in HSE06-D3(BJ), 0.28 eV (33%) in rev-vdW-DF2, 0.48 eV (56%) in RPBE. Of 5 differences over 0.3 eV between those cases, r²SCAN+rVV10 had the right sign in 3, and was off by 0.45 eV (55%) on average. One reference was measured in supercritical CO₂, and one is our slope through two measured rates. No barrier of a metal precursor, or on a nitride, was checked. As a rough test of energies, one molecule's ligand exchanges in r²SCAN+rVV10 released this share of a whole cycle's measured heat, which includes the film's condensation: 72% for Al₂O₃.", "In 97 random steps of this kind, searched with one potential, a second search with twice the tries found a path more than 0.1 eV lower, or one with no barrier, in 16, where barriers averaged 0.9 eV. Three slower ones hadn't ended, and neither search can find a mechanism that wasn't among its routes.", "On our structures, mostly of non-metals, VASP's single points repeated 133 of r²SCAN+rVV10's barriers to 0.008 eV on average (1% of their mean size), and 159 reaction energies to 0.012 eV (1%). A finer k-mesh moved such values by under 0.01 eV on average (under 1%), and by 0.17 eV at most.", "Energies are electronic ones, extrapolated to no smearing, with no zero-point, thermal or entropy terms and no spin–orbit coupling. They hold for this slab and coverage, and the slab's size wasn't varied for this case."], "reacting_bonds": {"site_and_mechanism": "at the grafted Si, with H₂O passing the proton on", "bonds_to_form": ["H131–O133", "H134–N122", "Si112–O130"], "bonds_to_break": ["O133–H134", "O130–H131"], "bonds_free_to_break_or_stay": ["Si112–N122"]}, "outcome": "Two saddles were found on the path. The path's largest rise is from the path's end to the products apart.", "values": [{"quantity": "barrier", "definition": "The energy of saddle 2 less that of the path's start. It's the path's largest rise from a minimum to a later saddle.", "eV": null}, {"quantity": "saddle's energy from the gas", "definition": "The energy of saddle 2 less that of the reactants apart. It's negative where the saddle lies below the gas's level.", "eV": {"r²SCAN+rVV10": -0.14, "CCSD(T) on a cluster": 0.05, "HSE06-D3(BJ)": 0.06, "rev-vdW-DF2": 0.01, "RPBE": 0.69, "ωB97M-V": -0.02}, "agreement": "The slab's 4 methods with dispersion disagree on the sign, and span 0.20 eV, or 143% of r²SCAN+rVV10's value. RPBE, without dispersion, has the opposite sign to r²SCAN+rVV10. CCSD(T) on a cluster has the opposite sign to r²SCAN+rVV10.", "zero_point_term_to_add_eV": {"r²SCAN+rVV10": 0.24}}, {"quantity": "reverse barrier", "definition": "The energy of saddle 2 less that of the path's end. It's the largest such rise on the way back from the path's end.", "eV": {"r²SCAN+rVV10": 1.12, "CCSD(T) on a cluster": 1.21, "HSE06-D3(BJ)": 1.29, "rev-vdW-DF2": 1.1, "RPBE": 1.61, "ωB97M-V": 1.16}, "agreement": "The slab's 4 methods with dispersion span 0.19 eV, or 17% of r²SCAN+rVV10's value.", "zero_point_term_to_add_eV": {"r²SCAN+rVV10": -0.03}}, {"quantity": "largest rise", "definition": "Each method's own largest rise from one state to a later one, between the reactants and the products, among the states that it calculated. In r²SCAN+rVV10 it's from the path's end to the products apart.", "eV": null}, {"quantity": "adsorption energy", "definition": "The energy of the path's start less that of the reactants apart. It's negative where the gas binds, before it reacts. Only places near the reacting sites were searched.", "eV": null}, {"quantity": "reaction energy", "definition": "The energy of the products apart less that of the reactants apart. It's negative where the step releases energy. The surface after was relaxed from this path's end, and may not be in its lowest form.", "eV": {"r²SCAN+rVV10": -0.28, "CCSD(T) on a cluster": -0.26, "HSE06-D3(BJ)": -0.28, "rev-vdW-DF2": -0.2, "RPBE": -0.65, "ωB97M-V": -0.27}, "agreement": "The slab's 4 methods with dispersion agree on the sign, and span 0.08 eV, or 29% of r²SCAN+rVV10's value. RPBE, without dispersion, has the same sign as r²SCAN+rVV10."}, {"quantity": "reaction energy to the lowest product found", "definition": "The same equation's energy, to the lowest product of a separate search over sites and conformers, which a learned potential proposed and DFT relaxed. No path to that product was calculated. This case's series take this value. Its route or site, before it relaxed: at the grafted Si, with H₂O passing the proton on. In it Si112 is bonded to O105, O130, C113 and C117; O130 is bonded to H132 and Si112.", "eV": {"r²SCAN+rVV10": -0.47, "HSE06-D3(BJ)": -0.44, "rev-vdW-DF2": -0.39, "RPBE": -0.76, "ωB97M-V": -0.47}, "agreement": "The slab's 4 methods with dispersion agree on the sign, and span 0.08 eV, or 17% of r²SCAN+rVV10's value. RPBE, without dispersion, has the same sign as r²SCAN+rVV10."}, {"quantity": "reaction energy before anything leaves", "definition": "The energy of the path's end less that of the reactants apart.", "eV": {"r²SCAN+rVV10": -1.26, "CCSD(T) on a cluster": -1.15, "HSE06-D3(BJ)": -1.23, "rev-vdW-DF2": -1.1, "RPBE": -0.92, "ωB97M-V": -1.18}, "agreement": "The slab's 4 methods with dispersion agree on the sign, and span 0.16 eV, or 13% of r²SCAN+rVV10's value. RPBE, without dispersion, has the same sign as r²SCAN+rVV10.", "zero_point_term_to_add_eV": {"r²SCAN+rVV10": 0.26}}, {"quantity": "desorption energy of what leaves", "definition": "The energy of the products apart less that of the path's end. It includes the surface's relaxation afterwards, and no barrier to it was searched for.", "eV": {"r²SCAN+rVV10": 0.98, "CCSD(T) on a cluster": 0.9, "HSE06-D3(BJ)": 0.94, "rev-vdW-DF2": 0.9, "RPBE": 0.27, "ωB97M-V": 0.91}, "agreement": "The slab's 4 methods with dispersion agree on the sign, and span 0.08 eV, or 8% of r²SCAN+rVV10's value. RPBE, without dispersion, has the same sign as r²SCAN+rVV10."}], "rate_constants": {"about": "log₁₀ of rates in s⁻¹ over one saddle at one site, by harmonic transition-state theory. Each takes its method's energies, and r²SCAN+rVV10's quantum vibrations of the atoms that the zero-point terms cover, with those under 50 cm⁻¹ raised to that. The spread is that of the methods with dispersion. It isn't the whole error, since tunnelling, other paths, anharmonic motion and the other atoms' entropy are left out. None is given where a barrier is too low for the theory, or from a molecule that the method binds by under 3kT. They haven't been checked against measurements, and aren't rates of growth or etching.", "tables": [{"of": "Backwards from the path's end over saddle 2. The molecule can desorb instead, so this doesn't rank gases by how readily they react.", "rates": [{"celsius": 100, "log10_per_second": {"r²SCAN+rVV10": -1.9, "CCSD(T) on a cluster": -3.0, "HSE06-D3(BJ)": -4.2, "rev-vdW-DF2": -1.7, "RPBE": -8.5, "ωB97M-V": -2.4}, "spread_in_decades": 2.5}, {"celsius": 200, "log10_per_second": {"r²SCAN+rVV10": 1.3, "CCSD(T) on a cluster": 0.4, "HSE06-D3(BJ)": -0.5, "rev-vdW-DF2": 1.5, "RPBE": -3.9, "ωB97M-V": 0.9}, "spread_in_decades": 2.0}, {"celsius": 300, "log10_per_second": {"r²SCAN+rVV10": 3.4, "CCSD(T) on a cluster": 2.6, "HSE06-D3(BJ)": 1.9, "rev-vdW-DF2": 3.5, "RPBE": -0.9, "ωB97M-V": 3.0}, "spread_in_decades": 1.6}, {"celsius": 400, "log10_per_second": {"r²SCAN+rVV10": 4.8, "CCSD(T) on a cluster": 4.2, "HSE06-D3(BJ)": 3.6, "rev-vdW-DF2": 5.0, "RPBE": null, "ωB97M-V": 4.5}, "spread_in_decades": 1.4}]}]}, "notes": ["Where two minima follow each other on the path, the saddle between them wasn't located. They can differ in conformation or in bonding."], "states": {"about": "All of these are r²SCAN+rVV10's, unless a key names another method. An atom's number is its place in the cell, and a bonded neighbour is any atom within about 1.3 times the sum of the covalent radii, which at a saddle can be a mere contact. Energies count from the surface before the step, with any arriving gas far away. An imaginary wavenumber is from DFT's curvature along a direction that the optimiser's model gave, so its size is a lower limit. Stiff vibrations are the harmonic ones above 1300 cm⁻¹, of the atoms around the reacting bonds alone. A slab's gap and edges are those of the whole thin slab at its k-points, surface states and underside included, so they aren't the material's own. Where a molecule has no bound empty level, its LUMO is a state of its box. The dipole is the whole cell's, and is positive where its positive end is on top.", "in_order": [{"state": "the surface before the step", "is": "a minimum", "lengths_Å": {"Si112–N122": 1.76}, "bonded_neighbours_Å": {"Si112": "O105 1.64, N122 1.76, C113 1.85, C117 1.85", "N122": "C121 1.47, C123 1.47, Si112 1.76"}, "bader_charges_e": {"Si112": 3.11, "N122": -1.48}, "gap_eV": {"r²SCAN+rVV10": 5.12, "HSE06-D3(BJ)": 5.95}, "band_edges_from_the_vacuum_eV": {"r²SCAN+rVV10": {"highest_filled": -6.12, "lowest_empty": -1.0}, "HSE06-D3(BJ)": {"highest_filled": -6.81, "lowest_empty": -0.86}}, "dipole_e_Å": 0.48}, {"state": "the first arriving gas", "is": "a molecule of H₂O", "lengths_Å": {"O130–H131": 0.96}, "stiff_vibrations_per_cm": [1642, 3811, 3913], "bonded_neighbours_Å": {"O130": "H131 0.96, H132 0.96", "H131": "O130 0.96"}, "bader_charges_e": {"O130": -1.13, "H131": 0.57}, "homo_lumo_gap_eV": {"r²SCAN+rVV10": 7.22, "HSE06-D3(BJ)": 7.97}}, {"state": "the second arriving gas", "is": "a molecule of H₂O", "lengths_Å": {"O133–H134": 0.96}, "stiff_vibrations_per_cm": [1642, 3811, 3913], "bonded_neighbours_Å": {"O133": "H134 0.96, H135 0.96", "H134": "O133 0.96"}, "bader_charges_e": {"O133": -1.13, "H134": 0.57}, "homo_lumo_gap_eV": {"r²SCAN+rVV10": 7.22, "HSE06-D3(BJ)": 7.97}}, {"state": "the path's start", "is": "a minimum", "energy_eV": -0.84, "lengths_Å": {"H131–O133": 1.64, "H134–N122": 1.77, "Si112–O130": 3.66, "O133–H134": 1.0, "O130–H131": 1.0, "Si112–N122": 1.75}, "stiff_vibrations_per_cm": [1661, 1688, 3025, 3166, 3723, 3803], "bonded_neighbours_Å": {"Si112": "O105 1.67, N122 1.75, C117 1.85, C113 1.86", "N122": "C121 1.46, C123 1.46, Si112 1.75", "O130": "H132 0.97, H131 1.00", "H131": "O130 1.00", "O133": "H135 0.96, H134 1.00", "H134": "O133 1.00"}, "bader_charges_e": {"Si112": 3.1, "N122": -1.5, "O130": -1.24, "H131": 0.64, "O133": -1.2, "H134": 0.61, "sum over the atoms from the gas": -0.01}, "gap_eV": {"r²SCAN+rVV10": 4.91, "HSE06-D3(BJ)": 5.69}, "dipole_e_Å": 0.41}, {"state": "saddle 1", "is": "a saddle", "energy_eV": -0.43, "lengths_Å": {"H131–O133": 1.16, "H134–N122": 1.14, "Si112–O130": 3.67, "O133–H134": 1.4, "O130–H131": 1.25, "Si112–N122": 1.83}, "angles_deg": {"H134–O133–H131": 93, "O130–H131–O133": 172, "O133–H134–N122": 178, "Si112–N122–H134": 108, "H131–O130–Si112": 71, "N122–Si112–O130": 69}, "imaginary_wavenumber_per_cm": 362, "stiff_vibrations_per_cm": [1568, 1597, 1753, 1859, 3795, 3845], "bonded_neighbours_Å": {"Si112": "O105 1.63, N122 1.83, C117 1.84, C113 1.85", "N122": "H134 1.14, C121 1.48, C123 1.49, Si112 1.83", "O130": "H132 0.96, H131 1.25", "H131": "O133 1.16, O130 1.25", "O133": "H135 0.96, H131 1.16", "H134": "N122 1.14"}, "bader_charges_e": {"Si112": 3.1, "N122": -1.43, "O130": -1.24, "H131": 0.64, "O133": -1.22, "H134": 0.55}, "gap_eV": {"r²SCAN+rVV10": 5.63, "HSE06-D3(BJ)": 6.45}, "dipole_e_Å": 0.88}, {"state": "intermediate 1", "is": "a minimum", "energy_eV": -0.44, "lengths_Å": {"H131–O133": 1.06, "H134–N122": 1.08, "Si112–O130": 3.64, "O133–H134": 1.55, "O130–H131": 1.41, "Si112–N122": 1.85}}, {"state": "intermediate 2", "is": "a minimum", "energy_eV": -0.59, "lengths_Å": {"H131–O133": 0.98, "H134–N122": 1.12, "Si112–O130": 3.33, "O133–H134": 2.94, "O130–H131": 1.75, "Si112–N122": 1.83}}, {"state": "saddle 2", "is": "a saddle", "energy_eV": -0.14, "lengths_Å": {"H131–O133": 0.98, "H134–N122": 1.03, "Si112–O130": 2.37, "O133–H134": 2.0, "O130–H131": 1.72, "Si112–N122": 1.89}, "angles_deg": {"H134–O133–H131": 72, "O130–H131–O133": 150, "O133–H134–N122": 142, "Si112–N122–H134": 106, "H131–O130–Si112": 103, "N122–Si112–O130": 76}, "imaginary_wavenumber_per_cm": 138, "stiff_vibrations_per_cm": [1351, 1426, 1668, 3307, 3366, 3802, 3864], "bonded_neighbours_Å": {"Si112": "O105 1.63, C117 1.86, C113 1.89, N122 1.89", "N122": "H134 1.03, C121 1.49, C123 1.49, Si112 1.89", "O130": "H132 0.96", "H131": "O133 0.98", "O133": "H135 0.96, H131 0.98", "H134": "N122 1.03"}, "bader_charges_e": {"Si112": 3.09, "N122": -1.33, "O130": -1.28, "H131": 0.63, "O133": -1.21, "H134": 0.47}, "gap_eV": {"r²SCAN+rVV10": 5.67, "HSE06-D3(BJ)": 6.52}, "dipole_e_Å": 0.68}, {"state": "the path's end", "is": "a minimum", "energy_eV": -1.26, "lengths_Å": {"H131–O133": 0.97, "H134–N122": 1.01, "Si112–O130": 1.67, "O133–H134": 2.89, "O130–H131": 2.94, "Si112–N122": 4.03}, "stiff_vibrations_per_cm": [1495, 1681, 3508, 3645, 3665, 3699], "bonded_neighbours_Å": {"Si112": "O105 1.64, O130 1.67, C113 1.84, C117 1.85", "N122": "H134 1.01, C123 1.45, C121 1.45", "O130": "H132 0.97, Si112 1.67", "H131": "O133 0.97", "O133": "H131 0.97, H135 0.97", "H134": "N122 1.01"}, "bader_charges_e": {"Si112": 3.15, "N122": -1.05, "O130": -1.46, "H131": 0.6, "O133": -1.21, "H134": 0.36}, "gap_eV": {"r²SCAN+rVV10": 3.68, "HSE06-D3(BJ)": 4.54}, "dipole_e_Å": 0.11}, {"state": "the surface after the step", "is": "a minimum", "lengths_Å": {"Si112–O130": 1.66}, "stiff_vibrations_per_cm": [3600], "bonded_neighbours_Å": {"Si112": "O105 1.64, O130 1.66, C113 1.84, C117 1.85", "O130": "H132 0.97, Si112 1.66"}, "bader_charges_e": {"Si112": 3.15, "O130": -1.47}, "gap_eV": {"r²SCAN+rVV10": 6.09, "HSE06-D3(BJ)": 6.86}, "band_edges_from_the_vacuum_eV": {"r²SCAN+rVV10": {"highest_filled": -7.3, "lowest_empty": -1.21}, "HSE06-D3(BJ)": {"highest_filled": -7.99, "lowest_empty": -1.13}}, "dipole_e_Å": 0.32}, {"state": "the first leaving gas", "is": "a molecule of C₂H₇N", "lengths_Å": {"H134–N122": 1.01}, "stiff_vibrations_per_cm": [1477, 3516], "bonded_neighbours_Å": {"N122": "H134 1.01, C123 1.45, C121 1.45", "H134": "N122 1.01"}, "bader_charges_e": {"N122": -1.03, "H134": 0.34}, "homo_lumo_gap_eV": {"r²SCAN+rVV10": 5.15, "HSE06-D3(BJ)": 5.61}}, {"state": "the second leaving gas", "is": "a molecule of H₂O", "lengths_Å": {"H131–O133": 0.96}, "stiff_vibrations_per_cm": [1643, 3811, 3912], "bonded_neighbours_Å": {"H131": "O133 0.96", "O133": "H131 0.96, H135 0.96"}, "bader_charges_e": {"H131": 0.57, "O133": -1.13}, "homo_lumo_gap_eV": {"r²SCAN+rVV10": 7.22, "HSE06-D3(BJ)": 7.97}}]}, "structures": {"about": "Positions in Å of the reacting groups and the atoms that hold them, with the vacuum along +z. The slab is periodic in its plane, so two bonded atoms may be printed a cell apart. The minima and saddles are r²SCAN+rVV10's.", "the path's start": "O105 5.06 11.80 14.40; Si112 5.25 12.74 15.76; C113 4.75 14.49 15.38; C117 7.00 12.63 16.34; C121 4.47 12.24 18.36; N122 4.18 12.02 16.94; C123 2.75 12.17 16.66; H124 5.53 12.08 18.56; H125 3.90 11.53 18.96; H126 4.20 13.26 18.68; H127 2.56 11.98 15.60; H128 2.38 13.17 16.92; H129 2.18 11.44 17.24; O130 6.59 9.36 15.33; H131 5.88 9.29 16.03; H132 6.39 10.19 14.88; O133 4.45 9.27 16.84; H134 4.30 10.25 16.82; H135 3.85 8.90 16.17", "saddle 1": "O105 5.02 11.65 14.30; Si112 4.90 12.28 15.80; C113 3.74 13.72 15.81; C117 6.56 12.63 16.52; C121 3.53 11.46 18.04; N122 4.16 10.94 16.80; C123 3.23 10.04 16.07; H124 4.22 12.12 18.56; H125 3.30 10.62 18.69; H126 2.61 11.99 17.81; H127 3.74 9.60 15.22; H128 2.36 10.60 15.71; H129 2.91 9.25 16.75; O130 6.67 9.11 15.32; H131 6.42 9.26 16.53; H132 6.66 9.97 14.89; O133 6.08 9.49 17.62; H134 5.00 10.28 17.18; H135 5.83 8.66 18.03", "saddle 2": "O105 4.92 11.58 14.24; Si112 4.95 11.41 15.85; C113 3.61 12.66 16.32; C117 6.45 11.90 16.83; C121 3.78 9.95 17.94; N122 4.13 9.85 16.51; C123 2.95 9.42 15.70; H124 4.64 10.30 18.51; H125 3.50 8.96 18.31; H126 2.94 10.64 18.06; H127 3.24 9.34 14.66; H128 2.16 10.16 15.81; H129 2.61 8.45 16.06; O130 6.41 9.68 15.15; H131 6.75 8.85 16.61; H132 6.84 10.25 14.50; O133 6.43 8.39 17.42; H134 4.84 9.11 16.45; H135 6.73 7.48 17.33", "the path's end": "O105 4.92 11.76 14.28; Si112 5.55 11.12 15.65; C113 4.16 10.83 16.81; C117 6.92 12.21 16.26; C121 6.13 6.75 18.42; N122 5.27 7.66 17.69; C123 4.07 7.00 17.20; H124 7.04 7.27 18.72; H125 6.42 5.85 17.84; H126 5.62 6.41 19.33; H127 3.48 7.68 16.59; H128 3.45 6.69 18.05; H129 4.28 6.09 16.60; O130 6.18 9.63 15.27; H131 7.71 7.14 14.92; H132 7.11 9.56 15.01; O133 7.27 6.31 15.14; H134 5.77 8.04 16.90; H135 6.36 6.45 14.81"}, "run_times": ["search for the lowest product with the learned potential PET-MAD and D3(BJ), 2 runs (135 to 139 atoms): 720 to 748 s each on 16 vCPUs (Intel Xeon).", "first guesses at the step's saddles with the learned potential PET-MAD and D3(BJ), 2 runs (135 to 139 atoms): 473 to 725 s each on 16 vCPUs (AMD EPYC).", "relaxations with a learned potential, and not DFT, 3 runs (122 to 135 atoms): 60 to 100 s each on one shared H100.", "checks of the proposed structures with the learned potential PET-MAD and D3(BJ), 3 runs (135 to 139 atoms): 62 to 371 s each on 8 vCPUs (AMD EPYC).", "r²SCAN+rVV10 relaxation in our DFT code, with the learned potential PET-MAD choosing the steps, 16 runs (112 to 135 atoms): 32 to 328 s each on 16 vCPUs (AMD EPYC, Intel Xeon).", "r²SCAN+rVV10 single point in our DFT code, with a search for lower electronic states, 22 runs (112 to 135 atoms): 43 to 133 s each on 16 vCPUs (AMD EPYC, Intel Xeon).", "r²SCAN+rVV10 relaxation of a molecule in our DFT code, with the learned potential PET-MAD choosing the steps, 5 runs (3 to 27 atoms): 12 to 38 s each on 8 vCPUs (AMD EPYC).", "r²SCAN+rVV10 single point of a molecule in our DFT code, with a search for lower electronic states, 5 runs (3 to 27 atoms): 15 to 40 s each on 8 vCPUs (AMD EPYC).", "search for the step's paths with the learned potential PET-MAD and D3(BJ) (135 atoms): 4,736 s on 16 vCPUs (AMD EPYC).", "searches for saddles and their ends with a learned potential, and not DFT, 3 runs (135 atoms): 21 to 147 s each on one shared H100.", "turning groups about their bonds, with no energies: 3 s on 4 vCPUs (AMD EPYC).", "r²SCAN+rVV10 search for saddles and their ends in our DFT code, with the learned potential PET-MAD choosing the steps (135 atoms): 2,714 s on 16 vCPUs (AMD EPYC).", "rev-vdW-DF2 single point in our DFT code, with a search for lower electronic states, 2 runs (122 to 129 atoms): 58 to 66 s each on 16 vCPUs (AMD EPYC, Intel Xeon).", "RPBE single point in our DFT code, with a search for lower electronic states, 2 runs (122 to 129 atoms): 40 to 44 s each on 16 vCPUs (AMD EPYC, Intel Xeon).", "HSE06-D3(BJ) single point in our DFT code, with a search for lower electronic states, 2 runs (122 to 129 atoms): 14 to 18 s each on one H200.", "ωB97M-V single point in our DFT code, with a search for lower electronic states, 2 runs (122 to 129 atoms): 25 s each on one H200.", "rev-vdW-DF2 single point of a molecule in our DFT code, with a search for lower electronic states, 3 runs (3 to 10 atoms): 11 to 33 s each on 8 vCPUs (AMD EPYC, Intel Xeon).", "RPBE single point of a molecule in our DFT code, with a search for lower electronic states, 3 runs (3 to 10 atoms): 6 to 15 s each on 8 vCPUs (AMD EPYC).", "HSE06-D3(BJ) single point of a molecule in our DFT code, with a search for lower electronic states, 3 runs (3 to 10 atoms): 12 to 33 s each on 8 vCPUs (AMD EPYC).", "ωB97M-V single point of a molecule in our DFT code, with a search for lower electronic states, 3 runs (3 to 10 atoms): 34 to 94 s each on 8 vCPUs (AMD EPYC).", "rev-vdW-DF2 single points on 5 structures in our DFT code, with a search for lower electronic states (135 atoms): 380 s on 16 vCPUs (AMD EPYC).", "RPBE single points on 5 structures in our DFT code, with a search for lower electronic states (135 atoms): 215 s on 16 vCPUs (AMD EPYC).", "HSE06-D3(BJ) single points on 5 structures in our DFT code, with a search for lower electronic states (135 atoms): 90 s on one H200.", "ωB97M-V single points on 5 structures in our DFT code, with a search for lower electronic states (135 atoms): 133 s on one H200.", "r²SCAN+rVV10 force constants by finite differences in our DFT code, 6 runs (122 to 135 atoms): 316 to 1,206 s each on 16 vCPUs (AMD EPYC).", "r²SCAN+rVV10 force constants by finite differences in our DFT code, 3 runs (3 to 10 atoms): 35 to 130 s each on 8 vCPUs (AMD EPYC).", "single points of a molecule or a capped cluster in HSE06-D3(BJ), ωB97M-V, r²SCAN+rVV10, in a triple-zeta basis, in our DFT code, 9 runs (3 to 26 atoms): 4 to 47 s each on 8 vCPUs (AMD EPYC, Intel Xeon).", "CCSD(T) of a molecule or a capped cluster in a triple-zeta basis, with MP2 in a quadruple-zeta one, in our DFT code, 5 runs (20 to 26 atoms): 69 to 346 s each on 16 vCPUs (AMD EPYC, Intel Xeon).", "CCSD(T) of a molecule or a capped cluster in a triple-zeta basis, with MP2 in a quadruple-zeta one, in our DFT code, 4 runs (3 to 13 atoms): 4 to 67 s each on 8 vCPUs (AMD EPYC)."]}